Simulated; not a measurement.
{"formula": "LaIrSi", "space_group": "P2_13", "property": "optical response and colour of a metal", "method": {"name": "r²SCAN", "program": "dft", "known_error": "In our tests on 21 metals, its reflectance near 633 nm missed the measured one by 4 percentage points in the median, but by 19 to 28 in copper, TiN and AuAl₂, and in an earlier test by 38 in VN."}, "notes": ["The spectrum is that of independent particles, without local fields or spin–orbit coupling. The free electrons' damping isn't calculated, but taken as 0.1 eV. The transitions between bands are smeared by 0.1 eV, and their lifetimes, which would smooth peaks and dips, are left out.", "A reflectance is a flat surface's at normal incidence, and the colour is that of its mirror reflection in daylight. They and ε are means over polarisations. The film is free-standing and has that mean ε, and the sunlight is AM1.5G. The sphere is far smaller than the wavelength, and a value for a range is a mean over photon energy. The dip is the lowest clear local minimum from 390 to 750 nm, and its place is only rough.", "r²SCAN misplaces the f levels of La, so the transitions from or to them are unreliable.", "The lowest plasmon is taken as the first energy at which ε₁ rises through zero with an ε₂ under 2, or under 5 if that zero is sharp. The strongest peak of energy loss can lie far higher. Over 8 eV ε₁ often grazes zero, so the plasmon can be many eV wide, and another zero could have counted. Its energy hasn't been tested against measurement."], "caution": "The crystal's structure or ground state is in some doubt; see the notes after the results.", "structure": {"cell": {"a": 6.412}, "sites": [["La", "4a", 0.1114, 0.1114, 0.1114], ["Ir", "4a", 0.8247, 0.8247, 0.8247], ["Si", "4a", 0.4069, 0.4069, 0.4069]], "relaxed_in": "r²SCAN", "starting_structure": "a measured one from the Crystallography Open Database"}, "values": {"unscreened_plasma_energy_of_free_electrons_eV": 2.52, "lowest_plasmon_eV": 14.21, "interband_onset_eV": null, "reflectance_percent": {"450 nm": 46, "550 nm": 51, "633 nm": 52, "650 nm": 53}, "permittivity_at_633_nm": {"ε1": 1.7, "ε2": 19}, "dip_in_reflectance": {"wavelength_nm": 400, "reflectance_percent": 43}, "interband_ε2": {"0.5 eV": 28, "0.75 eV": 27, "1 eV": 26, "1.25 eV": 28, "1.5 eV": 29, "2 eV": 19, "3 eV": 12, "5 eV": 8.1}, "colour_CIELAB": {"L*": 76, "a*": 0, "b*": 3, "C*": 3}, "sunlight_absorbed_by_an_opaque_piece_percent": 48, "daylight_through_a_10_nm_film_percent": 25, "absorption_of_a_small_sphere_in_water_um2_per_um3": {"400 to 700 nm": 15, "700 to 1350 nm": 4.3}, "mean_interband_ε2_from_800_to_2500_nm": 28}, "ground_state": {"method": "r²SCAN", "program": "dft", "energy_above_hull_meV_per_atom": 0, "magnetic_order": "none"}, "notes_on_the_results": {"notes": ["The mean ε₁ first rises through zero at 0.39 eV, but with an ε₂ of 37 that is too damped to count as a plasmon. The lowest zero that is sharp, or has little loss, is the plasmon at 14.21 eV.", "Up to 8 eV, the mean ε₂ of the transitions between bands has a local peak of 30 at 1.4 eV. It is already over 1 at 0.3 eV, the lowest energy that is looked at, so no onset is given. A clear window, in which it stays under 1 just above the plasmon, is looked for only where the plasmon lies under 5 eV.", "The absorption of a small sphere of it in water has no strong, clear peak between 0.5 and 5 eV, but rises to 61 μm² per μm³ by 5 eV. The sphere's plasmon needs ε₁ near −3.5 and a small ε₂.", "The remaining notes are on the crystal's structure and ground state.", "Learned potentials relaxed some other structures of this formula and put them higher, and DFT didn't calculate them, so one may still be lower."]}, "run_times": {"this_property": ["r²SCAN single point with independent-particle optics (12 atoms, 250 k-points, 143 empty bands): 8.6 min on 4 vCPUs (AMD EPYC)."]}}